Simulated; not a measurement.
{"formula": "Y3InN", "space_group": "P6_3/mmc", "property": "electric field gradients and quadrupole couplings", "method": {"name": "r²SCAN", "program": "dft", "known_error": "In our tests on 74 crystals, none a known magnet or with a U, 83 quadrupole couplings lay typically 10% from the measured ones, but small ones can be far off, and in four salts with nearly degenerate d orbitals Fe's Mössbauer splittings were mostly 1.6 to 3 times too large."}, "notes": ["The gradients are for atoms at rest. Vzz is the tensor's principal value of largest size. A coupling is the size of eQVzz/h, for the isotope's tabulated quadrupole moment Q (Stone, IAEA, INDC(NDS)-0833, 2021).", "Spin–orbit coupling is left out, which can move the gradients at and beside In. In our tests it moved some heavy elements' by next to nothing, and Bi's in Bi₂Se₃ by over half.", "The gradients are those of the magnetic state, whose order, uneven filling of the orbitals or slight distortion can give a site a gradient or an asymmetry that the structure's symmetry forbids. Where it makes a site's atoms differ, the largest is given. An NQR line leaves out the hyperfine field of that order, which would split it.", "The remaining notes are on the crystal's structure and ground state.", "r²SCAN can give a metal moments that are too large, or that the real one lacks, and can choose the wrong order."], "caution": "Some of these results are doubtful; see the notes after them.", "structure": {"cell": {"a": 6.754, "c": 5.822}, "sites": [["Y", "6h", 0.8383, 0.6766, 0.25], ["In", "2c", "1/3", "2/3", 0.25], ["N", "2a", 0, 0, 0]], "relaxed_in": "r²SCAN", "starting_structure": "a calculated one from the Alexandria database"}, "values": {"sites": {"Y": {"Vzz_1e21_V_per_m2": -6.68, "asymmetry": 0.95}, "In": {"Vzz_1e21_V_per_m2": 3.75, "asymmetry": 0.0, "Vzz_axis": "along c", "isotope": "115In", "quadrupole_coupling_size_MHz": 70.0, "highest_NQR_line_MHz": 11.7}, "N": {"Vzz_1e21_V_per_m2": -1.86, "asymmetry": 0.0, "isotope": "14N", "quadrupole_coupling_size_MHz": 0.921, "highest_NQR_line_MHz": 0.69}}}, "ground_state": {"method": "r²SCAN", "program": "dft", "energy_above_hull_meV_per_atom": 77, "magnetic_order": "ferromagnetic", "kind_of_order_is_decided_in_this_method": false}, "notes_on_the_results": {"notes": ["By Löwdin's projections, In's p orbital along the axis of Vzz holds 0.95 electrons, and the two across it 0.95 each on average. These counts move charge from anions to cations, so they compare only between sites with like neighbours, and to about 0.03 electron. In our tests an imbalance of under 0.2 electron followed the gradient poorly.", "At Y and N, a coarser mesh of k-points may change the gradient by up to a quarter, or by 0.04 × 10²¹ V/m² where it is small.", "Where the asymmetry is near 1, Vzz's sign and axis say little.", "The remaining notes are on the crystal's structure and ground state.", "The crystal lies 77 meV per atom above another structure of this formula, one built by analogy with a form of Dy₃InN, in space group Pm-3m.", "The magnetic order is undecided, since a rougher run with opposed spins, which are slight within the atomic spheres, ended near or below parallel spins and wasn't followed up."]}, "run_times": {"this_property": ["r²SCAN single point with electric field gradients, 2 runs (10 atoms, spin-polarised): 27 s (1,100 k-points) and 39 s (2,016 k-points) on 16 vCPUs (AMD EPYC).", "r²SCAN single point (10 atoms, 576 k-points, spin-polarised): 22 s on 16 vCPUs (AMD EPYC).", "Together these used 23 vCPU-minutes."]}}